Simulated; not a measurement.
{"formula": "OsO4", "space_group": "C2/c", "property": "relaxed structure and ground state", "method": {"name": "optB86b-vdW", "program": "VASP 6.6.1", "in_general": "The crystal is relaxed with density functional theory in VASP, a plane-wave PAW code, using optB86b-vdW, a nonlocal van der Waals functional, with spin. DFT starts from a learned potential's guess (PET-MAD or PET-OMat) where that lies near the starting structure, and from the starting structure too where the guess goes far. A few collinear magnetic orders are tried wherever a moment survives, and the relaxation keeps the starting symmetry unless such an order lowers it. All this is at 0 K, for perfectly ordered crystals, without zero-point energy, spin–orbit coupling or a Hubbard U. VASP gives the energies, forces and stresses, and our own optimiser moves the atoms and the cell, with the stress corrected for the finite cutoff.", "caveats": ["An early structure has it in C2. This is the later one, in C2/c."]}, "structure": {"cell": {"a": 9.375, "b": 4.453, "c": 8.541, "beta": 116.58}, "sites": [["Os", "4e", 0, 0.2439, 0.25], ["O", "8f", 0.1171, 0.0209, 0.424], ["O", "8f", 0.1185, 0.4668, 0.1931]], "relaxed_in": "optB86b-vdW", "starting_structure": "a calculated one from the Materials Project", "before_relaxation": {"space_group": "C2/c", "cell": {"a": 9.322, "b": 4.436, "c": 8.466, "beta": 116.43}, "sites": [["Os", "4e", 0, 0.2467, 0.25], ["O", "8f", 0.1172, 0.0232, 0.4252], ["O", "8f", 0.1192, 0.47, 0.1927]]}}, "values": {"volume_Å3_per_atom": 15.94, "density_g_per_cm3": 5.3, "formation_energy_eV_per_atom": -1.061, "band_gap_eV": 3.28, "least_direct_gap_eV": 3.35, "magnetic_order": "none"}, "notes_on_the_results": {"notes": ["Relaxed OsO₄: space group C2/c, 10 atoms in the primitive cell, 15.94 Å³ per atom, 5.30 g/cm³", "Neighbours: Os has 4 O at 1.71 Å [OsO₄ tetrahedron]. O1 has 1 Os at 1.71 Å. O2 has 1 Os at 1.71 Å.", "The strongest bonds, judged by their lengths, form separate OsO₄ groups, and the shortest contact between those is O–O at 3.02 Å.", "Formation energy: −1.061 eV per atom, from hcp Os (space group P6_3/mmc) and O₂ molecules.", "Magnetism: no moments survive from a start with parallel spins.", "Band gap (optB86b-vdW): 3.28 eV, indirect, from the zone-boundary point k = (0.5, 0.5, −0.5) to the zone-boundary point k = (1, 0, 0). The least direct gap is 3.35 eV, at the zone-boundary point k = (1, 0, 0). Here k is in the reciprocal axes of the conventional cell."]}, "run_times": {"this_calculation": ["VASP, optB86b-vdW single point (10 atoms, 30 k-points, spin-polarised, light settings): 32 s on 16 vCPUs (AMD EPYC).", "The learned potential PET-OMat, finite-difference Hessian to precondition DFT's relaxation, 2 runs (10 atoms): 8 s each on 4 vCPUs (AMD EPYC).", "VASP, optB86b-vdW relaxation, 2 runs (10 atoms): 2.1 min (128 k-points, 3 steps) and 2.2 min (30 k-points, 6 steps) on 16 vCPUs (AMD EPYC).", "VASP, optB86b-vdW single point with band energies (10 atoms, 64 k-points, bands at 223 k-points): 2.4 min on 16 vCPUs (AMD EPYC).", "Together these used 2.0 vCPU-hours."]}}